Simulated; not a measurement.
{"formula": "Ba2ScPd3As4", "space_group": "P-4m2", "property": "optical response and colour of a metal", "method": {"name": "r²SCAN", "program": "dft", "known_error": "In our tests on 21 metals, its reflectance near 633 nm missed the measured one by 4 percentage points in the median, but by 19 to 28 in copper, TiN and AuAl₂, and in an earlier test by 38 in VN."}, "notes": ["The spectrum is that of independent particles, without local fields or spin–orbit coupling. The free electrons' damping isn't calculated, but taken as 0.1 eV. The transitions between bands are smeared by 0.1 eV, and their lifetimes, which would smooth peaks and dips, are left out.", "A reflectance is a flat surface's at normal incidence, and the colour is that of its mirror reflection in daylight. They and ε are means over polarisations. The film is free-standing and has that mean ε, and the sunlight is AM1.5G. The sphere is far smaller than the wavelength, and a value for a range is a mean over photon energy. The dip is the lowest clear local minimum from 390 to 750 nm, and its place is only rough.", "The lowest plasmon is taken as the first energy at which ε₁ rises through zero with an ε₂ under 2, or under 5 if that zero is sharp. The strongest peak of energy loss can lie far higher. Over 8 eV ε₁ often grazes zero, so the plasmon can be many eV wide, and another zero could have counted. Its energy hasn't been tested against measurement."], "values": {"unscreened_plasma_energy_of_free_electrons_eV": 2.88, "least_unscreened_plasma_energy_over_polarisations_eV": 1.06, "polarisation_of_plasmon_and_onset": "across c", "lowest_plasmon_eV": 12.37, "interband_onset_eV": null, "reflectance_percent": {"450 nm": 38, "550 nm": 34, "633 nm": 34, "650 nm": 33}, "permittivity_at_633_nm": {"ε1": 5.4, "ε2": 8.5}, "dip_in_reflectance": {"wavelength_nm": 580, "reflectance_percent": 33}, "interband_ε2": {"0.5 eV": 55, "0.75 eV": 20, "1 eV": 11, "1.25 eV": 8.6, "1.5 eV": 7.2, "2 eV": 8.5, "3 eV": 9.9, "5 eV": 7.0}, "colour_CIELAB": {"L*": 65, "a*": 0, "b*": -4, "C*": 4}, "sunlight_absorbed_by_an_opaque_piece_percent": 55, "daylight_through_a_10_nm_film_percent": 43, "width_of_hyperbolic_range_eV": 0.0, "absorption_of_a_small_sphere_in_water_um2_per_um3": {"400 to 700 nm": 15, "700 to 1350 nm": 11}, "mean_interband_ε2_from_800_to_2500_nm": 17}, "structure": {"cell": {"a": 4.519, "c": 10.81}, "sites": [["Ba", "2g", 0, 0.5, 0.2646], ["Sc", "1a", 0, 0, 0], ["Pd", "1b", 0.5, 0.5, 0], ["Pd", "2g", 0, 0.5, 0.6067], ["As", "1c", 0.5, 0.5, 0.5], ["As", "1d", 0, 0, 0.5], ["As", "2g", 0, 0.5, 0.8631]], "relaxed_in": "r²SCAN", "starting_structure": "a calculated one from the Alexandria database"}, "ground_state": {"method": "r²SCAN", "program": "dft", "energy_above_hull_meV_per_atom": 46, "magnetic_order": "none"}, "notes_on_the_results": {"notes": ["The free electrons' plasma energy is 2.88 eV (3.4 across c and 1.1 along c). The plasmon is given for light polarised across c, where the crystal conducts best. That polarisation's ε₁ first rises through zero at 1.57 eV, but with an ε₂ of 7.1 that is too damped to count as a plasmon. The lowest zero that is sharp, or has little loss, is the plasmon at 12.37 eV.", "Up to 8 eV, the mean ε₂ of the transitions between bands has a local peak of 11 at 2.8 eV. For light polarised across c, the ε₂ of the transitions between bands is already over 1 at 0.3 eV, the lowest energy that is looked at, so no onset is given. A clear window, in which it stays under 1 just above the plasmon, is looked for only where the plasmon lies under 5 eV.", "At 633 nm, depending on the polarisation, it reflects 32% across c and 37% along c, a contrast of 5 points.", "Between 0.5 and 5 eV, a small sphere of it in water absorbs with its most prominent peak at 1.48 eV, where its cross-section for each volume is 17 μm² per μm³ and ε is −2.0 + 7.0i for the polarisation that absorbs most. By 5 eV that cross-section has risen further, to 48. The sphere's plasmon needs ε₁ near −3.5 and a small ε₂.", "From 0.86 eV to 1.57 eV, ε₁ is negative for one polarisation and positive for another, and that is the widest of several such stretches. But to count as hyperbolic it has to be larger in size than ε₂ in both, and no such range is 0.05 eV wide. Within that stretch it comes nearest at 1.26 eV, where ε is −7.4 + 9.2i across c and 6.7 + 8.4i along c."]}, "run_times": {"this_property": ["r²SCAN single point with independent-particle optics (10 atoms, 256 k-points, 128-point k-mesh for the optics, 166 bands, k·p interpolation between the k-points): 1.8 min on 4 vCPUs (AMD EPYC)."]}}